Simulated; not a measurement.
{"series": "Ions by the loss of X from Si(NEt2)X, in the gas", "what_changes": "the ligand X", "about": "These values are gathered from the members' own records, and the series may have further members that aren't given here. A pair of members is compared in the methods that have both. The methods disagree on it if two put it in opposite orders, each by more than any stated margin, and it's otherwise too close to tell if one is within that margin. Signs are counted likewise. A percentage is null where the mean size is within the margin. Agreement between methods doesn't show that they're right.", "quantities": [{"quantity": "the threshold at 0 K of dissociative attachment, with the electron on what is lost, in eV", "methods_and_checks": ["A threshold is the least energy that an electron has to bring for the parts at rest, with no barrier or resonance calculated, and a negative one means that the step gives out energy. Single points in PySCF, in a triple-zeta basis with diffuse functions (quadruple zeta for CCSD(T)), on ωB97X-D3(BJ) structures, with a shared spin–orbit shift and, unless the value is vertical, zero-point energy. A member may never have been made. Each ion has the lowest form that any start reached. Other isomers weren't searched for, and may lie lower. Thresholds of attachment aren't checked against measurements."], "members": [{"member": "e⁻ + SiH(NEt2) → Si(NEt2) + H⁻ (X = H)", "ωB97M-V": 2.51, "PBE0-D3(BJ)": 2.47, "r²SCAN-D4": 2.39, "B2GP-PLYP-D3(BJ)": 2.62, "CCSD(T)": 2.51}, {"member": "e⁻ + SiMe(NEt2) → Si(NEt2) + CH3⁻ (X = Me)", "ωB97M-V": 3.11, "PBE0-D3(BJ)": 3.05, "r²SCAN-D4": 2.94, "B2GP-PLYP-D3(BJ)": 3.04, "CCSD(T)": 3.02}, {"member": "e⁻ + Si(NEt2)2 → Si(NEt2) + NEt2⁻ (X = NEt2, diethylamido)", "ωB97M-V": 2.87, "PBE0-D3(BJ)": 2.72, "r²SCAN-D4": 2.58, "B2GP-PLYP-D3(BJ)": 2.8}], "agreement": {"margin": 0.05, "all methods": {"on_each_member's_sign": {"agree": 3, "disagree": 0}, "on_each_pair's_order": {"agree": 3, "disagree": 0}}, "PBE0-D3(BJ) against ωB97M-V": {"on_each_member's_sign": {"agree": 3, "disagree": 0}, "on_each_pair's_order": {"agree": 3, "disagree": 0}, "mean_difference": -0.0833, "mean_absolute_difference_as_percent_of_the_mean_size": 2.9, "mean_absolute_difference_in_changes_between_members_as_percent_of_their_mean_size": 18.3}, "r²SCAN-D4 against ωB97M-V": {"on_each_member's_sign": {"agree": 3, "disagree": 0}, "on_each_pair's_order": {"agree": 3, "disagree": 0}, "mean_difference": -0.193, "mean_absolute_difference_as_percent_of_the_mean_size": 6.8, "mean_absolute_difference_in_changes_between_members_as_percent_of_their_mean_size": 28.3}, "B2GP-PLYP-D3(BJ) against ωB97M-V": {"on_each_member's_sign": {"agree": 3, "disagree": 0}, "on_each_pair's_order": {"agree": 3, "disagree": 0}, "mean_difference": -0.01, "mean_absolute_difference_as_percent_of_the_mean_size": 2.9, "mean_absolute_difference_in_changes_between_members_as_percent_of_their_mean_size": 30.0}, "CCSD(T) against ωB97M-V": {"on_each_member's_sign": {"agree": 2, "disagree": 0}, "on_each_pair's_order": {"agree": 1, "disagree": 0}, "mean_difference": -0.045, "mean_absolute_difference_as_percent_of_the_mean_size": 1.6, "mean_absolute_difference_in_changes_between_members_as_percent_of_their_mean_size": 15.0}}}, {"quantity": "the threshold at 0 K of dissociative ionisation, in eV", "methods_and_checks": ["A threshold is the least energy that an electron has to bring for the parts at rest, with no barrier or resonance calculated, and a negative one means that the step gives out energy. Single points in PySCF, in a triple-zeta basis with diffuse functions (quadruple zeta for CCSD(T)), on ωB97X-D3(BJ) structures, with a shared spin–orbit shift and, unless the value is vertical, zero-point energy. A member may never have been made. Each ion has the lowest form that any start reached. Other isomers weren't searched for, and may lie lower. The check that follows covers only the members that are marked as within it. On 16 measured thresholds of dissociative ionisation (of halomethanes, three hydrides and three carbonyls), ωB97M-V is off by a mean of 0.25 eV (2.1%), which passes the limit of 3% that was set beforehand, as do its trends."], "members": [{"member": "e⁻ + SiH(NEt2) → Si(NEt2)⁺ + H + 2 e⁻ (X = H)", "ωB97M-V": 9.16, "PBE0-D3(BJ)": 9.18, "r²SCAN-D4": 9.26, "B2GP-PLYP-D3(BJ)": 9.18, "CCSD(T)": 9.34}, {"member": "e⁻ + SiMe(NEt2) → Si(NEt2)⁺ + CH3 + 2 e⁻ (X = Me)", "ωB97M-V": 9.05, "PBE0-D3(BJ)": 9.1, "r²SCAN-D4": 9.0, "B2GP-PLYP-D3(BJ)": 9.04, "CCSD(T)": 9.18}, {"member": "e⁻ + Si(NEt2)2 → Si(NEt2)⁺ + NEt2 + 2 e⁻ (X = NEt2, diethylamido)", "ωB97M-V": 9.42, "PBE0-D3(BJ)": 9.43, "r²SCAN-D4": 9.36, "B2GP-PLYP-D3(BJ)": 9.51}], "agreement": {"margin": 0.05, "all methods": {"on_each_member's_sign": {"agree": 3, "disagree": 0}, "on_each_pair's_order": {"agree": 3, "disagree": 0}}, "PBE0-D3(BJ) against ωB97M-V": {"on_each_member's_sign": {"agree": 3, "disagree": 0}, "on_each_pair's_order": {"agree": 3, "disagree": 0}, "mean_difference": 0.0267, "mean_absolute_difference_as_percent_of_the_mean_size": 0.3, "mean_absolute_difference_in_changes_between_members_as_percent_of_their_mean_size": 10.8}, "r²SCAN-D4 against ωB97M-V": {"on_each_member's_sign": {"agree": 3, "disagree": 0}, "on_each_pair's_order": {"agree": 3, "disagree": 0}, "mean_difference": -0.00333, "mean_absolute_difference_as_percent_of_the_mean_size": 0.8, "mean_absolute_difference_in_changes_between_members_as_percent_of_their_mean_size": 43.2}, "B2GP-PLYP-D3(BJ) against ωB97M-V": {"on_each_member's_sign": {"agree": 3, "disagree": 0}, "on_each_pair's_order": {"agree": 3, "disagree": 0}, "mean_difference": 0.0333, "mean_absolute_difference_as_percent_of_the_mean_size": 0.4, "mean_absolute_difference_in_changes_between_members_as_percent_of_their_mean_size": 27.0}, "CCSD(T) against ωB97M-V": {"on_each_member's_sign": {"agree": 2, "disagree": 0}, "on_each_pair's_order": {"agree": 1, "disagree": 0}, "mean_difference": 0.155, "mean_absolute_difference_as_percent_of_the_mean_size": 1.7, "mean_absolute_difference_in_changes_between_members_as_percent_of_their_mean_size": 45.5}}}, {"quantity": "the threshold at 0 K of dissociative attachment, with the electron on what remains, in eV", "methods_and_checks": ["A threshold is the least energy that an electron has to bring for the parts at rest, with no barrier or resonance calculated, and a negative one means that the step gives out energy. Single points in PySCF, in a triple-zeta basis with diffuse functions (quadruple zeta for CCSD(T)), on ωB97X-D3(BJ) structures, with a shared spin–orbit shift and, unless the value is vertical, zero-point energy. A member may never have been made. Each ion has the lowest form that any start reached. Other isomers weren't searched for, and may lie lower. Thresholds of attachment aren't checked against measurements."], "members": [{"member": "e⁻ + SiH(NEt2) → Si(NEt2)⁻ + H (X = H)", "note": "The singlet of Si(NEt2)⁻ lies too close to its triplet to be sure of its spin.", "ωB97M-V": 3.2, "PBE0-D3(BJ)": 2.81, "r²SCAN-D4": 2.77, "B2GP-PLYP-D3(BJ)": 3.06, "CCSD(T)": 3.08}, {"member": "e⁻ + SiMe(NEt2) → Si(NEt2)⁻ + CH3 (X = Me)", "note": "The singlet of Si(NEt2)⁻ lies too close to its triplet to be sure of its spin.", "ωB97M-V": 3.09, "PBE0-D3(BJ)": 2.73, "r²SCAN-D4": 2.51, "B2GP-PLYP-D3(BJ)": 2.91, "CCSD(T)": 2.92}, {"member": "e⁻ + Si(NEt2)2 → Si(NEt2)⁻ + NEt2 (X = NEt2, diethylamido)", "note": "The singlet of Si(NEt2)⁻ lies too close to its triplet to be sure of its spin.", "ωB97M-V": 3.47, "PBE0-D3(BJ)": 3.06, "r²SCAN-D4": 2.87, "B2GP-PLYP-D3(BJ)": 3.39}], "agreement": {"margin": 0.05, "all methods": {"on_each_member's_sign": {"agree": 3, "disagree": 0}, "on_each_pair's_order": {"agree": 3, "disagree": 0}}, "PBE0-D3(BJ) against ωB97M-V": {"on_each_member's_sign": {"agree": 3, "disagree": 0}, "on_each_pair's_order": {"agree": 3, "disagree": 0}, "mean_difference": -0.387, "mean_absolute_difference_as_percent_of_the_mean_size": 11.9, "mean_absolute_difference_in_changes_between_members_as_percent_of_their_mean_size": 13.2}, "r²SCAN-D4 against ωB97M-V": {"on_each_member's_sign": {"agree": 3, "disagree": 0}, "on_each_pair's_order": {"agree": 3, "disagree": 0}, "mean_difference": -0.537, "mean_absolute_difference_as_percent_of_the_mean_size": 16.5, "mean_absolute_difference_in_changes_between_members_as_percent_of_their_mean_size": 44.7}, "B2GP-PLYP-D3(BJ) against ωB97M-V": {"on_each_member's_sign": {"agree": 3, "disagree": 0}, "on_each_pair's_order": {"agree": 3, "disagree": 0}, "mean_difference": -0.133, "mean_absolute_difference_as_percent_of_the_mean_size": 4.1, "mean_absolute_difference_in_changes_between_members_as_percent_of_their_mean_size": 26.3}, "CCSD(T) against ωB97M-V": {"on_each_member's_sign": {"agree": 2, "disagree": 0}, "on_each_pair's_order": {"agree": 1, "disagree": 0}, "mean_difference": -0.145, "mean_absolute_difference_as_percent_of_the_mean_size": 4.6, "mean_absolute_difference_in_changes_between_members_as_percent_of_their_mean_size": 45.5}}}]}